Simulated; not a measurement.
{"material": "amorphous SiO₂/largely crystalline HfO₂ with an oxide layer of 75% Tc and 25% B", "family": "dipole layers between amorphous silica and largely crystalline hafnia", "design": {"dopant": "B", "codopant": "Tc", "share": 75}, "added_cations_1e14_per_cm2": {"B": 1.81, "Tc": 5.44}, "method": "Learned potentials made this structure. NEP89 quenched the two films, and PET-MAD relaxed them, and then, with every mass set to 25 u, melted the middle of the stack at 5000 K, held it at 3200 K for 4.5 ps, cooled it to 1400 K in 9 ps and then to 100 K, and relaxed it. r²SCAN at 500 eV (PAW, Γ point, dipole correction) then relaxed it for up to 12 steps, towards 0.12 eV/Å. Atoms tagged 0 stayed where the potentials put them, and those tagged 2 moved as one body. The undoped stacks' and crystalline oxides' values were calculated beforehand in the DFT code, with the same PAW files. A threshold shift is the vacuum step of a blank, which is the same stack with a layer of HfO₂, less this stack's. In trials with Tc alone, no chain of bonds joined the silica to the hafnia in 8 of 11 cells. The shift of such a cell is that of two separate faces with the oxide between them, and not of a bonded gate stack.", "check_against_measurements": "This method missed its check: for six elements, differences between mean shifts were 0.32 V off, where 0.25 was allowed and predicting no change gives 0.44. That supports a large change's direction, and not its size. The other quantities are unchecked. No measured shift was compared for B. No measured shift was compared for Tc.", "limits": "There is no silicon channel, gate metal or fixed charge, and the layer was put at the interface by hand. The potentials have no explicit long-range electrostatics. PET-MAD's energies favour large dipoles more than r²SCAN's do, so it probably exaggerates differences between layers. The slab's free faces can set its gap. The melt's height is fixed by an assumed volume for each oxide, which the added thickness mostly repeats.", "note": "This is one small glass. Its step scatters from glass to glass by 0.6 to 1.2 V, depending on the layer, so only the mean of many is a prediction. A state's shares are as the DFT code divides it among the atoms, and another division would give other shares.", "zero_of_the_shifts": "The blank only adds HfO₂ to HfO₂, which should shift nothing, yet its vacuum step lies 0.26 ± 0.05 V from that of the stack with no layer, for an unknown cause. So the zero of these shifts is unsure by about that much, and those from the blank were mostly more negative than the measured ones.", "r2SCAN": {"vacuum_step_hafnia_less_silica_eV": -2.106, "slab_gap_eV": 1.447, "highest_filled_state_shares": {"Si": 0.0, "O": 0.98, "Hf": 0.0, "Tc": 0.02, "B": 0.0}, "lowest_empty_state_shares": {"Si": 0.0, "O": 0.48, "Hf": 0.01, "Tc": 0.49, "B": 0.01}, "threshold_shift_V": 0.131, "largest_force_left_eV_per_angstrom": 0.429, "dopants": {"B": {"effective_coordination_number": 2.92, "oxygen_bond_angstrom": 1.372, "share_of_its_oxygens_on_Si": 0.2, "share_of_its_oxygens_on_Hf": 0.4}, "Tc": {"effective_coordination_number": 3.89, "oxygen_bond_angstrom": 1.724, "share_of_its_oxygens_on_Si": 0.04, "share_of_its_oxygens_on_Hf": 0.36}}, "Si_O_Si_bridges": 47, "oxygens_on_one_Si": 2, "O_O_bonds": 0}, "structure_from_the_learned_potentials": {"cell_angstrom": [10.5, 10.5, 32.0], "elements": "Si Si O O O Si O Si Si O O Si O O Si O O O O O O Si O O Si Si Si Si O O O Si O O O O Si O Si O O O O O Si O O O Si O O Si O Si O O Si O O O Si O Si O O O O O Si O Si O O O O Hf O Hf O Hf O O Hf O Hf Hf O O Hf O O O Hf O Hf O Hf O O O Hf O Hf O Hf Hf O Hf O O O O O O O O O O O O Hf O O O O Hf Hf O O Hf O O O Hf Hf Hf O Hf O O Hf O O O O O O O O O O O O O O O Tc B Tc O O O B O Tc O O O Tc O O O O Tc O Tc", "tags": "01101100010001111011011010111101100111011111110010010011101000001100010021211111222212222112121221111122111221211121212122121212122221222111221111111111111111111111111111111111", "positions_angstrom": [[5.265, 9.789, 6.494], [7.515, 5.789, 9.498], [9.588, 6.8, 15.268], [4.364, 3.748, 6.899], [8.648, 5.441, 10.607], [10.146, 6.25, 13.864], [2.082, 4.79, 7.55], [4.171, 7.804, 8.508], [0.012, 1.104, 7.221], [6.967, 8.132, 14.835], [4.382, 6.175, 8.227], [0.307, 8.926, 6.23], [2.952, 1.602, 7.704], [9.91, 1.798, 13.511], [9.028, 8.388, 11.713], [7.779, 3.197, 13.429], [6.808, 5.546, 12.603], [5.263, 8.869, 7.872], [9.792, 3.323, 11.474], [9.446, 9.897, 12.16], [6.665, 4.502, 9.02], [3.798, 8.194, 11.626], [1.783, 2.927, 9.449], [0.81, 10.486, 6.333], [10.401, 0.308, 13.09], [8.231, 9.89, 6.467], [1.875, 5.886, 12.367], [6.453, 6.962, 11.885], [2.782, 4.579, 12.578], [1.321, 0.43, 12.35], [0.596, 0.721, 8.719], [6.609, 3.923, 12.62], [9.786, 4.665, 13.707], [3.448, 6.298, 5.858], [4.139, 8.991, 5.568], [7.465, 8.2, 12.05], [2.81, 0.544, 11.776], [6.714, 3.159, 11.162], [2.056, 1.378, 9.037], [3.628, 9.708, 12.184], [9.31, 8.229, 10.099], [2.518, 7.265, 11.864], [6.43, 6.712, 10.267], [5.133, 3.627, 13.189], [10.061, 4.663, 10.599], [3.419, 1.97, 12.208], [1.498, 8.148, 5.439], [10.365, 4.466, 9.026], [9.35, 3.243, 13.046], [6.758, 9.815, 5.808], [2.825, 8.132, 7.649], [5.755, 3.498, 9.904], [8.307, 6.558, 8.319], [2.994, 7.885, 6.042], [4.032, 8.205, 10.035], [2.797, 0.52, 10.151], [3.892, 3.515, 12.151], [8.932, 0.849, 6.858], [0.768, 5.503, 11.243], [9.318, 9.075, 5.54], [3.603, 5.219, 7.119], [0.397, 2.699, 7.111], [4.455, 2.186, 7.506], [5.073, 0.924, 6.669], [4.387, 3.994, 10.651], [9.716, 7.261, 12.668], [5.297, 2.321, 8.905], [10.45, 8.149, 7.648], [1.056, 3.74, 8.219], [5.018, 7.474, 12.384], [9.045, 8.014, 8.478], [8.076, 9.159, 7.9], [2.12, 5.56, 26.502], [2.137, 9.77, 22.838], [9.115, 5.56, 26.498], [5.415, 8.579, 20.987], [8.533, 6.163, 20.394], [4.038, 5.78, 22.44], [3.796, 4.499, 20.959], [9.164, 2.99, 21.181], [9.108, 2.75, 26.558], [2.114, 0.309, 26.508], [0.366, 1.601, 26.136], [0.37, 0.348, 24.552], [0.204, 5.735, 22.518], [9.122, 9.438, 25.038], [9.12, 0.311, 26.509], [0.366, 3.074, 24.749], [3.867, 6.849, 26.134], [5.533, 9.697, 22.865], [3.816, 9.879, 20.832], [5.617, 7.999, 26.561], [7.434, 5.576, 22.354], [5.613, 0.309, 26.494], [5.418, 3.222, 20.9], [7.375, 0.342, 24.552], [2.118, 4.187, 25.03], [9.14, 4.338, 22.904], [2.092, 4.723, 22.833], [0.339, 9.77, 20.919], [7.415, 0.335, 22.41], [7.423, 9.082, 21.232], [9.113, 4.185, 25.032], [7.353, 5.596, 24.552], [9.358, 8.326, 21.147], [3.854, 0.65, 22.425], [5.875, 4.942, 19.41], [5.61, 4.189, 25.034], [2.12, 2.751, 26.558], [5.9, 6.838, 22.037], [2.117, 8.002, 26.56], [5.986, 10.241, 19.421], [0.829, 7.372, 21.686], [5.791, 1.649, 22.222], [7.372, 8.32, 24.749], [9.048, 1.661, 22.684], [5.613, 5.557, 26.512], [9.226, 9.662, 22.892], [3.855, 0.34, 24.546], [3.275, 0.676, 18.112], [5.618, 9.431, 25.031], [5.61, 2.75, 26.558], [9.006, 6.125, 17.429], [3.868, 8.316, 24.741], [8.98, 6.933, 22.674], [3.862, 1.6, 26.128], [2.049, 3.208, 21.213], [3.864, 3.064, 24.733], [5.581, 4.447, 22.888], [7.367, 6.849, 26.136], [0.37, 8.32, 24.739], [0.372, 5.597, 24.547], [7.36, 3.07, 24.739], [0.396, 0.587, 22.456], [0.37, 6.853, 26.13], [2.119, 9.437, 25.032], [3.872, 5.593, 24.55], [2.114, 8.731, 20.845], [0.351, 7.672, 17.08], [7.336, 3.883, 21.182], [7.363, 1.603, 26.13], [9.122, 7.999, 26.561], [0.418, 1.962, 20.888], [0.722, 5.327, 18.597], [10.162, 7.507, 19.323], [3.679, 5.728, 17.949], [2.49, 9.385, 15.891], [6.225, 5.922, 16.901], [1.822, 8.356, 18.897], [7.904, 1.302, 20.471], [5.263, 2.524, 18.935], [0.437, 0.07, 17.336], [3.574, 7.426, 21.433], [2.305, 3.141, 19.032], [0.054, 9.988, 14.5], [0.231, 4.485, 20.927], [5.282, 6.106, 18.276], [9.838, 6.916, 16.58], [6.201, 9.071, 16.01], [7.334, 9.334, 17.357], [8.991, 3.843, 19.061], [1.829, 1.498, 15.441], [0.655, 7.891, 18.431], [8.967, 9.709, 19.207], [3.634, 2.311, 18.231], [5.725, 0.052, 15.349], [3.687, 2.012, 20.915], [4.841, 8.228, 16.606], [9.612, 5.472, 19.022], [2.09, 1.854, 22.777], [3.743, 2.914, 16.683], [1.258, 6.236, 13.823], [7.776, 1.371, 17.768], [1.229, 10.48, 15.849], [5.491, 7.631, 19.198], [7.602, 0.208, 18.95]]}, "structure_after_r2SCAN": {"cell_angstrom": [10.5, 10.5, 32.0], "elements": "Si Si O O O Si O Si Si O O Si O O Si O O O O O O Si O O Si Si Si Si O O O Si O O O O Si O Si O O O O O Si O O O Si O O Si O Si O O Si O O O Si O Si O O O O O Si O Si O O O O Hf O Hf O Hf O O Hf O Hf Hf O O Hf O O O Hf O Hf O Hf O O O Hf O Hf O Hf Hf O Hf O O O O O O O O O O O O Hf O O O O Hf Hf O O Hf O O O Hf Hf Hf O Hf O O Hf O O O O O O O O O O O O O O O Tc B Tc O O O B O Tc O O O Tc O O O O Tc O Tc", "tags": "01101100010001111011011010111101100111011111110010010011101000001100010021211111222212222112121221111122111221211121212122121212122221222111221111111111111111111111111111111111", "positions_angstrom": [[5.265, 9.789, 6.494], [7.52, 5.786, 9.5], [9.705, 6.69, 15.345], [4.364, 3.748, 6.899], [8.643, 5.416, 10.612], [10.172, 6.192, 13.874], [2.082, 4.79, 7.55], [4.171, 7.804, 8.508], [0.012, 1.104, 7.221], [6.816, 7.651, 14.837], [4.382, 6.175, 8.227], [0.307, 8.926, 6.23], [2.952, 1.602, 7.704], [9.921, 1.745, 13.543], [9.037, 8.357, 11.732], [7.789, 3.172, 13.427], [6.811, 5.526, 12.59], [5.263, 8.869, 7.872], [9.788, 3.285, 11.479], [9.472, 9.855, 12.203], [6.665, 4.502, 9.02], [3.79, 8.166, 11.621], [1.782, 2.925, 9.452], [0.81, 10.486, 6.333], [10.46, 0.286, 13.076], [8.231, 9.89, 6.467], [1.885, 5.836, 12.355], [6.456, 6.952, 11.892], [2.771, 4.517, 12.576], [1.307, 0.508, 12.24], [0.596, 0.721, 8.719], [6.622, 3.905, 12.615], [9.82, 4.606, 13.724], [3.448, 6.298, 5.858], [4.139, 8.991, 5.568], [7.474, 8.183, 12.079], [2.826, 0.536, 11.736], [6.718, 3.137, 11.159], [2.056, 1.378, 9.037], [3.568, 9.672, 12.194], [9.309, 8.21, 10.114], [2.529, 7.204, 11.83], [6.444, 6.717, 10.272], [5.146, 3.615, 13.189], [10.05, 4.631, 10.599], [3.483, 1.935, 12.178], [1.498, 8.148, 5.439], [10.365, 4.466, 9.026], [9.363, 3.192, 13.054], [6.758, 9.815, 5.808], [2.825, 8.132, 7.649], [5.764, 3.493, 9.902], [8.307, 6.558, 8.319], [2.994, 7.885, 6.042], [4.035, 8.209, 10.034], [2.834, 0.508, 10.117], [3.914, 3.49, 12.144], [8.932, 0.849, 6.858], [0.749, 5.469, 11.261], [9.318, 9.075, 5.54], [3.603, 5.219, 7.119], [0.397, 2.699, 7.111], [4.455, 2.186, 7.506], [5.073, 0.924, 6.669], [4.404, 4.002, 10.656], [9.701, 7.225, 12.714], [5.297, 2.321, 8.905], [10.45, 8.149, 7.648], [1.056, 3.74, 8.219], [5.019, 7.468, 12.382], [9.045, 8.014, 8.478], [8.076, 9.159, 7.9], [2.691, 4.793, 26.602], [2.691, 8.971, 22.92], [9.686, 4.792, 26.599], [5.995, 7.806, 21.047], [9.094, 5.454, 20.537], [4.619, 5.011, 22.524], [4.397, 3.726, 21.059], [9.742, 2.246, 21.24], [9.68, 1.983, 26.658], [2.685, -0.458, 26.608], [0.937, 0.834, 26.236], [0.941, -0.42, 24.653], [0.796, 4.923, 22.61], [9.693, 8.672, 25.139], [9.691, -0.456, 26.61], [0.937, 2.307, 24.85], [4.438, 6.082, 26.235], [6.118, 8.924, 22.949], [4.374, 9.092, 20.922], [6.188, 7.232, 26.662], [7.982, 4.803, 22.492], [6.184, -0.458, 26.595], [5.998, 2.443, 20.951], [7.946, -0.425, 24.652], [2.689, 3.42, 25.131], [9.705, 3.562, 23.001], [2.688, 3.958, 22.942], [0.849, 8.981, 21.033], [7.966, -0.405, 22.48], [8.029, 8.38, 21.259], [9.684, 3.418, 25.133], [7.924, 4.829, 24.652], [9.901, 7.533, 21.354], [4.428, -0.141, 22.515], [6.42, 4.118, 19.39], [6.181, 3.422, 25.135], [2.691, 1.984, 26.659], [6.476, 6.087, 22.161], [2.688, 7.234, 26.66], [6.513, 9.466, 19.504], [1.375, 6.548, 21.703], [6.365, 0.888, 22.333], [7.943, 7.553, 24.85], [9.591, 0.896, 22.728], [6.184, 4.79, 26.613], [9.775, 8.897, 23.021], [4.426, -0.427, 24.647], [3.753, -0.088, 18.141], [6.189, 8.664, 25.131], [6.181, 1.982, 26.659], [9.454, 5.588, 17.412], [4.439, 7.549, 24.842], [9.566, 6.143, 22.829], [4.433, 0.833, 26.228], [2.615, 2.416, 21.316], [4.435, 2.297, 24.834], [6.16, 3.684, 22.997], [7.938, 6.082, 26.236], [0.941, 7.553, 24.84], [0.943, 4.83, 24.648], [7.931, 2.302, 24.84], [0.945, -0.184, 22.545], [0.941, 6.086, 26.23], [2.69, 8.67, 25.133], [4.443, 4.826, 24.651], [2.658, 7.951, 20.93], [0.652, 7.288, 17.146], [7.907, 3.166, 21.267], [7.934, 0.836, 26.231], [9.693, 7.232, 26.662], [0.974, 1.162, 20.976], [1.158, 4.812, 18.786], [10.487, 6.954, 19.364], [4.176, 5.013, 18.128], [2.679, 8.627, 15.53], [6.667, 5.117, 16.885], [2.201, 7.718, 18.982], [8.369, 0.645, 20.497], [5.75, 1.724, 19.01], [1.156, -0.213, 17.161], [4.144, 6.636, 21.472], [2.841, 2.376, 19.163], [0.302, 9.911, 14.429], [0.836, 3.644, 21.077], [5.81, 5.343, 18.312], [10.129, 6.585, 16.609], [6.287, 8.384, 16.259], [7.683, 8.67, 17.31], [9.505, 3.292, 19.113], [2.652, 0.821, 15.08], [1.004, 7.375, 18.499], [9.512, 9.261, 18.981], [4.125, 1.538, 18.288], [5.527, -0.65, 15.917], [4.276, 1.241, 21.047], [5.186, 7.326, 17.078], [10.012, 4.94, 19.008], [2.643, 1.06, 22.875], [4.193, 2.19, 16.758], [1.281, 6.203, 13.812], [8.033, 0.76, 17.723], [1.738, 10.007, 15.599], [6.245, 6.761, 19.356], [8.052, -0.392, 18.935]]}, "run_times": ["melt and quench of 2 cells with the learned potential PET-MAD, 64 runs (176 atoms): 3,810 to 7,221 s each on 4 vCPUs (AMD EPYC).", "r²SCAN relaxation, 127 runs (176 atoms): 197 to 989 s each on 16 vCPUs (AMD EPYC, Intel Xeon).", "HSE06 single point, 3 runs (176 atoms): 1,290 to 1,454 s each on 16 vCPUs (AMD EPYC, Intel Xeon)."]}